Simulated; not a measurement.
{"formula": "In2AlCrO6", "space_group": "R3", "property": "refractive index and optical absorption", "method": {"name": "r²SCAN+U by independent particles, moved to HSE06's gap, without excitons, local fields, phonons or spin–orbit coupling", "program": "dft", "known_error": "We have no test on magnets, and in our tests on 54 other crystals with direct gaps over 1.2 eV, it missed the refractive index measured below the gap by 3% on average."}, "notes": ["In a magnet one shift for all transitions is crude, and those within an ion's own shell, which colour many such crystals, are missing.", "Spin–orbit coupling, which is left out, may change the gap and this spectrum.", "The onsets share the error of HSE06's gap. In our tests on 44 magnetic insulators of 3d metals, HSE06 missed the measured gap, mostly an edge of absorption, by 0.7 eV on average, and was usually too wide.", "The remaining notes are on the crystal's structure and ground state.", "In our tests on oxides, the gap in r²SCAN with a U missed measured ones by 0.5 eV on average, and was about as often too wide as too narrow.", "r²SCAN+U can choose the wrong magnetic order, or give one to a crystal that really has none."], "caution": "The crystal's structure or ground state is in some doubt; see the notes after the results.", "values": {"refractive_index_at_long_wavelengths": 2.01, "electronic_permittivity": 4.03, "refractive_index_at_589_nm": 2.05, "refractive_index_at_589_nm_by_polarisation": {"across c": 2.07, "along c": 2.01}, "birefringence_at_long_wavelengths": 0.053, "birefringence_at_589_nm": 0.057, "abbe_number": 34, "onset_of_direct_absorption_at_1_per_μm_eV": 4.46, "onset_above_band_gap_eV": 1.0, "onset_of_direct_absorption_at_10_per_μm_eV": 4.92, "direct_absorption_at_589_nm_per_μm": 0, "efficiency_of_an_ideal_solar_cell_0.5_μm_thick_by_direct_absorption_percent": 0.0}, "structure": {"cell": {"a": 5.201, "c": 13.564}, "sites": [["In", "3a", 0, 0, 0], ["In", "3a", 0, 0, 0.5], ["Al", "3a", 0, 0, 0.2175], ["Cr", "3a", 0, 0, 0.7161], ["O", "9b", 0.0572, 0.3388, 0.2875], ["O", "9b", 0.0652, 0.7106, 0.7908]], "relaxed_in": "r²SCAN+U (U = 1 eV on Cr)", "starting_structure": "a calculated one from the Alexandria database"}, "ground_state": {"method": "r²SCAN+U", "program": "dft", "energy_above_hull_meV_per_atom": 53, "magnetic_order": "ferromagnetic", "kind_of_order_is_decided_in_this_method": false}, "notes_on_the_results": {"notes": ["Every transition is moved up by 1.19 eV, which makes the least direct gap 4.07 eV, as in HSE06. The band gap in HSE06 is 3.46 eV, and without phonons nothing is absorbed between the two.", "The transition across r²SCAN+U's least direct gap, at Γ, is weak: its Kane energy 2|p|²/m is 0.13 eV, as a mean over polarisations (0.20 across c and 0.00 along c). That is summed over the 2 transitions within about 0.03 eV of the lowest. The first transition at that point whose mean Kane energy is 1 eV or more lies 0.48 eV higher.", "Direct absorption that is under 1 per μm, but can still matter in a thick piece, begins at the least direct gap of 4.07 eV.", "Some polarisation reaches 1 per μm at 4.30 eV, and at 4.51 eV all of them do, a spread of 0.21 eV. By axis, it is first reached at 4.51 eV across c and 4.30 eV along c.", "Up to 11 eV, the mean ε₂, smoothed by 0.1 eV, has a peak of 5.0 at 6.8 eV.", "The remaining notes are on the crystal's structure and ground state.", "The magnetic order is undecided, since the lowest states are too close to rank with confidence.", "The gap depends on the order: in r²SCAN+U and on the same k-points, another state, with opposed spins and no net moment, has a gap that is 0.16 eV wider."]}, "run_times": {"this_property": ["HSE06 single point (10 atoms, 4×4×4 k-mesh, spin-polarised): 17 s on 16 vCPUs (Intel Xeon).", "r²SCAN+U single point with independent-particle optics, 2 runs (10 atoms, 8×8×8 k-mesh, spin-polarised): 30 s (1 k-point for the optics, 21 empty bands) and 2.8 min (31 empty bands, k·p interpolation between the k-points) on 16 vCPUs (AMD EPYC).", "Together these used 58 vCPU-minutes."]}}